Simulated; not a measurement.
{"formula": "NiIr4CuGa2", "space_group": "P4/mmm", "property": "Mössbauer parameters", "of": {"nucleus": "193Ir"}, "method": {"name": "r²SCAN", "program": "dft", "known_error": "These runs use the DFT code's usual PAW data, as the ground state did."}, "notes": ["The hyperfine field rests on the calculated magnetic order, leaves out its orbital and dipolar parts, which can be as large, and isn't given as a value. It has hardly been tested at this nucleus, and may be several times off.", "Spin–orbit coupling is left out, which can move the gradients at and beside Ir. In our tests it moved some heavy elements' by next to nothing, and Bi's in Bi₂Se₃ by over half.", "The gradients are those of the magnetic state, whose order, uneven filling of the orbitals or slight distortion can give a site a gradient or an asymmetry that the structure's symmetry forbids.", "The remaining notes are on the crystal's structure and ground state.", "r²SCAN can give a metal moments that are too large, or that the real one lacks, and can choose the wrong order."], "values": {"sites": {"Ir": {"isomer_shift_mm_per_s": -0.98, "quadrupole_splitting_mm_per_s": 0.58, "Vzz_1e21_V_per_m2": 3.56, "asymmetry": 0.57, "Vzz_axis": "at right angles to c", "contact_hyperfine_field_T": null}}}, "structure": {"cell": {"a": 4.216, "c": 5.97}, "sites": [["Ni", "1a", 0, 0, 0], ["Ir", "4i", 0, 0.5, 0.2472], ["Cu", "1d", 0.5, 0.5, 0.5], ["Ga", "1b", 0, 0, 0.5], ["Ga", "1c", 0.5, 0.5, 0]], "relaxed_in": "r²SCAN", "starting_structure": "a calculated one from the Open Quantum Materials Database"}, "ground_state": {"method": "r²SCAN", "program": "dft", "energy_above_hull_meV_per_atom": 46, "magnetic_order": "ferromagnetic"}, "notes_on_the_results": {"notes": ["The parameters are for atoms at rest. Velocities are for the γ ray of 73 keV. The splitting has the sign of eQVzz, for the ground level's tabulated quadrupole moment Q of +751 mb (Stone, IAEA, INDC(NDS)-0833, 2021).", "At Ir the calculation gives a contact hyperfine field of −27.0 T, counted as positive along the crystal's net spin moment.", "By Löwdin's projections in the DFT code, Ir's d orbitals hold 8.14 electrons, and dxy + dx²−y² − (dxz + dyz)/2 − dz² is +0.06, with z along the axis of Vzz. These counts move charge from anions to cations, so they compare only between sites with like neighbours, and to about 0.03 electron. A positive imbalance makes Vzz more positive, but uneven p orbitals, which aren't counted, often outweigh it.", "The isomer shift is against Ir metal, from the density at the nucleus by a straight line that is fitted to the measured shifts of 7 sites. So few sites make the known error itself unsure, and five of them are complex ions, which we calculated in salts of our own choice."]}, "run_times": {"this_property": ["r²SCAN single point with electric field gradients (8 atoms, 3,600 k-points, spin-polarised): 35 s on 16 vCPUs (Intel Xeon).", "r²SCAN single point with electric field gradients on a coarser k-mesh as a check (8 atoms, 1,694 k-points, spin-polarised): 76 s on 4 vCPUs (Intel Xeon).", "r²SCAN single point (8 atoms, 1,152 k-points, spin-polarised): 39 s on 16 vCPUs (AMD EPYC).", "Together these used 25 vCPU-minutes."]}}